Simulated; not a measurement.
{"formula": "BaHo2CuO5", "space_group": "Pnma", "property": "the electronic and static permittivities, Born charges and optical vibrations at Γ", "method": {"name": "the dielectric response, starting from the crystal as relaxed in LDA", "program": "our DFT code", "run_in": "LDA", "as_run": ["Our DFT code calculated the response to a field and the vibrations at Γ by perturbation theory in LDA, for the relaxed crystal, in its magnetic order and averaged over that order's domains. The k-mesh may be coarse for the vibrations. It wasn't refined further, since a small error in their forces would change the static permittivity by under 4%."], "by_quantity": ["birefringence: LDA, of the electrons alone, at long wavelengths; in size", "refractive index: LDA, of the electrons alone, at long wavelengths"], "in_general": "Perturbation theory gives the electronic permittivity and, except in most magnets, the Born charges. Where it can't take the ground state's functional, another stands in. Harmonic vibrations give the ions' part. Against measurements, r²SCAN's electronic permittivity was typically 5% off (HSE06's 2%), at worst 31% high or 66% low, and the top frequency 3%. Across 120 crystals, r²SCAN's static permittivity was typically 4% off below 20, and 21% above. Our DFT code gives the electrons' response and force constants. A repeat uses VASP. Our own scripts take slopes where runs give only forces or Berry phases, impose symmetry and sum rules, find the modes, and apply Gonze and Lee's formulas.", "caveats": ["In our tests r²SCAN's ε∞ was 7% above measurement in GaAs, but 29% in Cu₂O, whose band edge has d states.", "Our PAW files hold the 4f electrons of Ho in the core, as those of a trivalent ion, so its 4f moments and levels are left out unless a method treats that shell by name."]}, "caution": "Some of these results are doubtful; see the notes after them.", "structure": {"cell": {"a": 11.906, "b": 5.54, "c": 6.971}, "sites": [["Ba", "4c", 0.0954, 0.25, 0.0694], ["Ho", "4c", 0.2114, 0.25, 0.6157], ["Ho", "4c", 0.4252, 0.25, 0.8982], ["Cu", "4c", 0.3398, 0.25, 0.286], ["O", "4c", 0.3994, 0.25, 0.581], ["O", "8d", 0.0664, 0.5062, 0.666], ["O", "8d", 0.2271, 0.0037, 0.3562]], "relaxed_in": "LDA", "starting_structure": "a measured one from the Crystallography Open Database"}, "values": {"electronic_permittivity": 8.74, "static_permittivity": 21.0, "refractive_index": 2.957, "birefringence": 1.022, "lowest_optical_vibration_at_Γ_in_cm⁻¹": 66, "highest_vibration_at_Γ_without_the_longitudinal_shift_in_cm⁻¹": 615, "highest_vibration_at_Γ_with_the_longitudinal_shift_in_cm⁻¹": 616}, "notes_on_the_results": {"notes": ["Our DFT code calculated the response to a field and the vibrations at Γ by perturbation theory in LDA, for the relaxed crystal, in its magnetic order and averaged over that order's domains. The k-mesh may be coarse for the vibrations. It wasn't refined further, since a small error in their forces would change the static permittivity by under 4%.", "Electronic permittivity ε∞, with the ions held: 10.40 along a, 10.75 along b and 5.09 along c, with a mean of 8.74. Well below the gap and above the vibrations, the mean gives a refractive index of 2.957, and the birefringence is 1.022. In LDA, whose gaps are usually too narrow, the least direct gap is only 0.60 eV, so the index and the figures that follow from it may be too large. In our tests r²SCAN's ε∞ was 7% above measurement in GaAs, but 29% in Cu₂O, whose band edge has d states.", "Born charges in e, as means over directions, with their range over an element's sites: Ba +2.85, Ho +3.72 to +4.15, Cu +1.41, O −2.64 to −2.34.", "Static permittivity, with the ions free and the cell held: 21.8 along a, 23.0 along b and 18.1 along c, with a mean of 21.0. Of the 12.2 that the ions add to the mean, 1.45 comes from the vibration at 274 cm⁻¹ (kinetic energy 76% O and 15% Ho), 1.30 from that at 210 cm⁻¹ (43% Cu, 36% O and 21% Ho) and 1.24 from that at 313 cm⁻¹ (78% O and 16% Cu). The lowest vibration that adds 0.1 or more is at 99 cm⁻¹ (56% Ba and 40% Ho), and adds 0.25. The polar vibrations' mean frequency, weighted by what each adds and taken over inverse squares, is 177 cm⁻¹.", "Optical vibrations at Γ, without the longitudinal shift, run from 66 to 615 cm⁻¹, and number 105. The lowest one's kinetic energy is 54% Ba and 36% Ho, and the highest one's 100% O. With the field that a long polar wave brings, the highest frequency in any direction is 616 cm⁻¹."], "on_the_method": {"caveats": ["In LDA, whose gaps are usually too narrow, the least direct gap is only 0.60 eV, so the index and the figures that follow from it may be too large."]}}, "run_times": {"this_calculation": ["Our DFT code, LDA DFPT Γ-point phonons, permittivity and Born charges with their ground state (72 atoms, 48 k-points, spin-polarised): 9.1 h on 32 vCPUs (AMD EPYC)."]}}